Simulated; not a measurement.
{"formula": "SrMnAsO6", "space_group": "P312", "property": "magnetic moments under pressure", "method": {"name": "r²SCAN+U (U = 1.7 eV on Mn), from cells of slightly less and more volume with the shape and atoms relaxed, at 0 K", "program": "dft", "known_error": "In our tests of r²SCAN on three strongly magnetic metals, the net moment's fall with pressure was within 12% of the measured one in two of them, but three times too small in YFe₂, and in 29 crystals whose d ln m/d ln V was 1 or more, another meta-GGA found no magnetic order in half, and typically differed by a factor of two in the rest."}, "notes": ["The remaining notes are on the crystal's structure and ground state.", "r²SCAN+U can choose the wrong magnetic order, or give one to a crystal that really has none."], "caution": "The crystal's structure or ground state is in some doubt; see the notes after the results.", "structure": {"cell": {"a": 4.905, "c": 5.447}, "sites": [["Sr", "1a", 0, 0, 0], ["Mn", "1d", "1/3", "2/3", 0.5], ["As", "1f", "2/3", "1/3", 0.5], ["O", "6l", 0.3871, 0.0075, 0.3082]], "relaxed_in": "r²SCAN+U (U = 1.7 eV on Mn)", "starting_structure": "a calculated one from the Alexandria database"}, "values": {"log_moment_slope_with_log_volume": 0.7, "hydrostatic_bulk_modulus_GPa": 108}, "ground_state": {"method": "r²SCAN+U", "program": "dft", "energy_above_hull_meV_per_atom": 107, "magnetic_order": "ferromagnetic"}, "notes_on_the_results": {"notes": ["With 2% less and more volume (steps of 0.02 in ln V), and the shape and atoms relaxed, in the same magnetic order, the pressure changes by +2.25 and −2.08 GPa, which is a bulk modulus of 108 GPa. Each 1% of volume changes a by 0.21% and c by 0.59%.", "The integral of the spin density's size, which is 0.41 μB per atom, changes by −1.40% when squeezed and by +1.39% when stretched, so d ln m/d ln V is 0.70. The net moment doesn't change.", "The remaining notes are on the crystal's structure and ground state.", "The Mn ions lie on a symmetry axis and, by a rough count from the net moment, may have their d level partly filled, and no run started from a Jahn–Teller distortion that alternates from ion to ion. So r²SCAN+U could have missed a gap that needs such a distortion, or an order of the orbitals or charges.", "The crystal comes out as a metal with its U, which suits insulators: a U favours moments, and an order of charges or orbitals that would open a gap can be missed."]}, "run_times": {"this_property": ["r²SCAN+U relaxation in a fixed cell, 5 runs (9 atoms, 900 k-points, spin-polarised): from 17 s (2 steps) to 31 s (4 steps) on 16 vCPUs (AMD EPYC), summing to 2.0 min."]}}